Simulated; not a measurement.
{"formula": "Y2Fe2B2CN", "space_group": "P4mm", "property": "magnetic ground state among collinear orders", "method": {"name": "r²SCAN", "program": "dft", "known_error": "On metals of V to Ni other than oxides and halides in our tests, it told rightly whether a magnet has a net moment or is an antiferromagnet in 82 of 96, made strong magnets' net moments 14% too large on average, and gave moments to 13 of 22 that have no magnetic order. Its competing phases and elements may have used any of our builds. Put on one zero, their energies agreed within 0.13 meV per atom in nine of ten, but about one magnetic run in fifty ended in another state."}, "notes": ["The moments are spins alone, and a site's is that within a sphere whose radius is about 0.4 of its atom's shortest bond.", "A label such as Y1 counts that element's sites, in the structure's order.", "Plain r²SCAN's moments in the antiferromagnetic metals that we tested were about right where the measured ones are large, but 1 to 2 μB too high where those are about 2 μB or less. Plain r²SCAN also gives moments, small or large, to many metals that have no magnetic order."], "caution": "Some of these results are doubtful; see the notes after them.", "structure": {"cell": {"a": 3.49, "c": 7.918}, "sites": [["Y", "1a", 0, 0, 0], ["Y", "1b", 0.5, 0.5, 0.324], ["Fe", "2c", 0.5, 0, 0.6678], ["B", "1a", 0, 0, 0.491], ["B", "1b", 0.5, 0.5, 0.8389], ["C", "1a", 0, 0, 0.305], ["N", "1b", 0.5, 0.5, 0.0204]], "relaxed_in": "r²SCAN", "starting_structure": "a calculated one from the Open Quantum Materials Database"}, "values": {"magnetic_order": "antiferromagnetic", "kind_of_order_is_decided_in_this_method": true, "net_moment_μB_per_formula_unit": 0.0, "site_moments_μB": {"Y1": [0.04, -0.04], "Y2": [0.04, -0.04], "Fe": [2.18, -2.18], "B1": [0.05, -0.05], "B2": [0.05, -0.05], "N": [0.03, -0.03]}, "list_of_orders": [{"order": "the ground state's order (spins opposed in none of the Fe–Fe pairs at 2.46 Å, none at 3.49 Å and all at 7.92 Å)", "energy_meV_per_magnetic_atom": -46}, {"order": "spins opposed in none of the Fe–Fe pairs at 2.46 Å, none at 3.49 Å and half at 7.92 Å", "energy_meV_per_magnetic_atom": -18.5}, {"order": "parallel spins", "energy_meV_per_magnetic_atom": 0}, {"order": "spins opposed in half of the Fe–Fe pairs at 2.46 Å, half at 3.49 Å and all at 7.92 Å", "energy_meV_per_magnetic_atom": 104}, {"order": "spins opposed in all of the Fe–Fe pairs at 2.46 Å, none at 3.49 Å and none at 7.92 Å (0.9 to 2.3 μB on Fe)", "energy_meV_per_magnetic_atom": 260}]}, "ground_state": {"method": "r²SCAN", "program": "dft", "energy_above_hull_meV_per_atom": 60}, "notes_on_the_results": {"notes": ["By their coarse meshes of k-points, the list's energies can be several meV off.", "Spins are parallel out to 7.80 Å, and opposed in all of the Fe–Fe pairs at 7.92 Å and in all at 8.29 Å. The spins form alternating (001) layers, 7.9 Å apart.", "This is the lowest state found from 15 collinear starts. The list's distances and energies, per Fe, are from rougher runs with fewer k-points, on the structure relaxed from parallel spins. With the two compared states relaxed and with the full k-points, this state lies 47 meV per Fe below parallel spins. The list leaves out further states, from +116 up."]}}